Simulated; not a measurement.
{"formula": "C14H8ClCuN5O4", "space_group": "Cc", "property": "effective masses", "method": {"name": "r²SCAN+rVV10 without spin–orbit coupling or phonons, as the bare bands' conductivity masses, averaged over each edge's carriers at 300 K", "program": "The DFT code and BoltzTraP2 26.3.1"}, "notes": ["A carrier's mass is the harmonic mean over directions.", "The distance to the next band is the least at one k-point, among the states within 0.1 eV of the edge.", "A density-of-states mass is that of one band with both spins which would hold as many carriers.", "The moments are held in their order, which a real crystal may have lost at 300 K. Another order, even of nearly the same energy, can halve or double a heavy mass.", "Values are capped at 50 mₑ. A heavier mass is only rough, and the interpolation's noise can make it far too light.", "Coordinates of k are in the reciprocal axes of the conventional cell.", "The remaining notes are on the crystal's structure and ground state.", "Without a U, the gap in r²SCAN+rVV10 of a compound with moments on an open d shell can be several times too narrow.", "r²SCAN+rVV10 can choose the wrong magnetic order, or give one to a crystal that really has none."], "caution": "Some of these results are doubtful; see the notes after them.", "values": {"electron_mass_mₑ": "over 50", "electron_masses_by_direction_mₑ": {"along c": "over 50", "along b": "over 50", "normal to the bc plane": "over 50"}, "electron_density_of_states_mass_mₑ": 17, "effective_density_of_conduction_states_at_300_K_per_cm3": 1.8e+21, "conduction_bottom_at": "zone-boundary point k = (1, 0, 0)", "distance_to_the_next_conduction_band_of_its_spin_eV": 0.0, "distance_to_the_conduction_bottom_of_the_other_spin_eV": 1.05, "hole_mass_mₑ": 25, "hole_masses_by_direction_mₑ": {"along c": 10, "along b": "over 50", "normal to the bc plane": "over 50"}, "hole_density_of_states_mass_mₑ": 14, "effective_density_of_valence_states_at_300_K_per_cm3": 1.2e+21, "valence_top_at": "near k = (0.44, 0.07, −0.09)", "distance_to_the_next_valence_band_of_its_spin_eV": 0.0, "distance_to_the_valence_top_of_the_other_spin_eV": 0.01}, "structure": {"cell": {"a": 13.656, "b": 9.628, "c": 12.647, "beta": 121.57}, "sites": [["Cu", "4a", -0.0008, 0.2613, 0.0034], ["C", "4a", 0.0249, 0.2635, 0.4161], ["C", "4a", 0.0657, 0.4982, 0.8966], ["C", "4a", 0.0765, 0.3599, 0.3802], ["C", "4a", 0.0742, 0.0337, 0.2046], ["C", "4a", 0.0871, 0.1141, 0.8539], ["C", "4a", 0.2915, -0.0215, 0.6396], ["C", "4a", 0.2871, 0.1212, 0.6447], ["C", "4a", 0.3486, 0.0831, 0.0856], ["C", "4a", 0.3544, 0.2291, 0.07], ["C", "4a", 0.3435, 0.203, 0.6008], ["C", "4a", 0.4008, 0.0069, 0.5421], ["C", "4a", 0.4091, 0.2808, 0.0143], ["C", "4a", 0.4581, 0.0469, 0.9844], ["C", "4a", 0.4636, 0.1911, 0.9708], ["O", "4a", 0.1842, 0.4296, 0.7379], ["O", "4a", 0.1987, 0.3403, 0.1799], ["O", "4a", 0.3441, 0.5056, 0.2237], ["O", "4a", 0.3235, 0.4148, 0.3856], ["N", "4a", 0.0069, 0.4533, 0.9464], ["N", "4a", 0.0367, 0.1093, 0.1203], ["N", "4a", 0.0626, 0.1783, 0.9146], ["N", "4a", 0.1285, 0.0491, 0.7974], ["N", "4a", 0.4, 0.1465, 0.5526], ["H", "4a", 0.0304, 0.153, 0.4031], ["H", "4a", 0.1051, 0.4205, 0.8687], ["H", "4a", 0.1251, 0.3286, 0.3387], ["H", "4a", 0.243, 0.173, 0.6843], ["H", "4a", 0.251, 0.088, 0.175], ["H", "4a", 0.3129, 0.298, 0.1023], ["H", "4a", 0.3442, 0.3151, 0.6068], ["H", "4a", 0.4109, 0.3917, 0.0009], ["Cl", "4a", 0.2627, 0.459, 0.2566]], "relaxed_in": "r²SCAN+rVV10", "starting_structure": "a measured one from the Crystallography Open Database"}, "ground_state": {"method": "r²SCAN+rVV10", "program": "dft", "energy_above_hull_meV_per_atom": 501, "magnetic_order": "ferromagnetic", "kind_of_order_is_decided_in_this_method": false}, "notes_on_the_results": {"notes": ["Electrons, whose edge lies at the zone-boundary point k = (1, 0, 0): 72 mₑ along c, 1500 along b and 11000 normal to the bc plane, with a harmonic mean of 200. Their density-of-states mass, that of one band with both spins which would hold as many carriers as all their valleys do, is 17.1 mₑ. At the edge's own wavevector, the next band of its spin lies 0.03 eV higher. Among the states within 0.1 eV of the edge, that vertical distance falls to zero. The other spin's edge lies about 1.05 eV higher.", "Holes, whose edge lies at a point near k = (0.44, 0.07, −0.09): 10.5 mₑ along c, 64 along b and 120 normal to the bc plane, with a harmonic mean of 25.2. Their density-of-states mass, that of one band with both spins which would hold as many carriers as all their valleys do, is 13.5 mₑ. At the edge's own wavevector, the next band of its spin lies 0.05 eV lower. Among the states within 0.1 eV of the edge, that vertical distance falls to zero. The other spin's edge lies about 0.01 eV lower.", "HSE06 puts the valence top at zone-boundary point k = (1, 0, 0), so the holes' masses may differ from these.", "The gap of these bands, 1.94 eV, is well under HSE06's, 3.48, but HSE06 can overstate the gaps of such compounds, so either may be the nearer.", "The interpolation failed our checks on a uniform k-mesh of 75 points, so these masses are from one of 245, with any finer points near the band edges.", "The remaining notes are on the crystal's structure and ground state.", "Its volume ends 6% smaller than in the measured structure from which it began. The calculation leaves out thermal and zero-point expansion.", "The magnetic order is undecided, since the lowest states are too close to rank with confidence."], "on_the_method": {"known_error": "We have no test on magnets or on bands as narrow as its electrons' and holes', whose masses depend strongly on the functional, and whose real carriers often hop as small polarons."}}, "run_times": {"this_property": ["r²SCAN+rVV10 single point with band energies, 13 runs (66 atoms, 63 k-points, spin-polarised): from 66 s (bands at 2 k-points) to 11 min (bands at 320 k-points) on 16 vCPUs (AMD EPYC), summing to 69 min.", "BoltzTraP2, band interpolation and Boltzmann transport, 2 runs (66 atoms, 16 bands): 6 s (187 irreducible k-points) and 12 s (732 irreducible k-points) on 4 vCPUs (AMD EPYC).", "Together these used 19 vCPU-hours."]}}